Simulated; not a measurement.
{"series": "Capture at the levels of H_i in α-Al₂O₃", "what_changes": "the charge", "about": "These values are gathered from the members' own records, and the series may have further members that aren't given here. A pair of members is compared in the methods that have both. The methods disagree on it if two put it in opposite orders, each by more than any stated margin, and it's otherwise too close to tell if one is within that margin. Signs are counted likewise. A percentage is null where the mean size is within the margin. Agreement between methods doesn't show that they're right.", "quantities": [{"quantity": "the level above the valence band, in eV", "methods_and_checks": ["DFT, in supercells of 120 to 224 sites, with the screened hybrid HSE06, r²SCAN with 1/ε∞ of exact exchange (DD-r²SCAN), the middle-range hybrid HISS and plain r²SCAN. Each has its own band edges and its own curves, along the line between the two charges' minima. A small v is a vacancy. HSE06's levels passed their lab check, missing 55 measured ones, mostly in Si, Ge and GaN, by 0.13 eV on average (10% of the gap), while HISS's and r²SCAN's failed it. HSE06's differences within a host missed by 0.14 eV, nearly their own mean size, its only three in oxides were about 0.4 eV too shallow, and no gate oxide or silicon nitride was checked."], "members": [{"member": "(+1/0)", "note": "0 is never the stable charge. Its own record has further notes.", "HSE06": 6.07, "DD-r²SCAN": 7.11, "HISS": 6.8, "r²SCAN": 5.1}, {"member": "(0/-1)", "note": "0 is never the stable charge.", "HSE06": 4.9, "DD-r²SCAN": 6.06, "HISS": 5.57, "r²SCAN": 4.17}], "agreement": {"margin": 0.03, "all methods": {"on_each_member's_sign": {"agree": 2, "disagree": 0}, "on_each_pair's_order": {"disagree": 0}}, "DD-r²SCAN against HSE06": {"on_each_member's_sign": {"agree": 2, "disagree": 0}, "on_each_pair's_order": {"disagree": 0}, "mean_difference": 1.1, "mean_absolute_difference_as_percent_of_the_mean_size": 20.1, "mean_absolute_difference_in_changes_between_members_as_percent_of_their_mean_size": 10.3}, "HISS against HSE06": {"on_each_member's_sign": {"agree": 2, "disagree": 0}, "on_each_pair's_order": {"disagree": 0}, "mean_difference": 0.7, "mean_absolute_difference_as_percent_of_the_mean_size": 12.8, "mean_absolute_difference_in_changes_between_members_as_percent_of_their_mean_size": 5.1}, "r²SCAN against HSE06": {"on_each_member's_sign": {"agree": 2, "disagree": 0}, "on_each_pair's_order": {"disagree": 0}, "mean_difference": -0.85, "mean_absolute_difference_as_percent_of_the_mean_size": 15.5, "mean_absolute_difference_in_changes_between_members_as_percent_of_their_mean_size": 20.5}}}, {"quantity": "the mean of the two charges' relaxation energies, in eV", "methods_and_checks": ["DFT, in supercells of 120 to 224 sites, with the screened hybrid HSE06, r²SCAN with 1/ε∞ of exact exchange (DD-r²SCAN), the middle-range hybrid HISS and plain r²SCAN. Each has its own band edges and its own curves, along the line between the two charges' minima. A small v is a vacancy. These missed their lab check: 20 in HSE06, mostly in GaN, were too large by 0.17 eV on average (53% of their mean), as an offset and not a factor, though changes within a host were good to 28%."], "members": [{"member": "(+1/0)", "note": "0 is never the stable charge. Its own record has further notes. HSE06's, DD-r²SCAN's, HISS's and r²SCAN's rest on an extended curve.", "DD-r²SCAN": 4.59, "HISS": 4.65}, {"member": "(0/-1)", "note": "0 is never the stable charge.", "HSE06": 2.44, "DD-r²SCAN": 2.66, "HISS": 2.68, "r²SCAN": 2.37}]}, {"quantity": "the classical barrier to capturing an electron, in eV, where the level is in the gap and the curves give one under 2.5", "methods_and_checks": ["DFT, in supercells of 120 to 224 sites, with the screened hybrid HSE06, r²SCAN with 1/ε∞ of exact exchange (DD-r²SCAN), the middle-range hybrid HISS and plain r²SCAN. Each has its own band edges and its own curves, along the line between the two charges' minima. A small v is a vacancy. These missed their lab check: half of 16 in HSE06 were 0.12 to 2.3 eV where the measured activation energy is under 0.09, so a high one doesn't show that the real capture is slow."], "members": [{"member": "(+1/0)", "note": "0 is never the stable charge. Its own record has further notes. HSE06's, DD-r²SCAN's, HISS's and r²SCAN's rest on an extended curve."}, {"member": "(0/-1)", "note": "0 is never the stable charge.", "HSE06": 0.09, "r²SCAN": 0.05}]}]}